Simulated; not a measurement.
{"formula": "MnTa2O6", "space_group": "Pbcn", "property": "relaxed structure and formation energy", "method": {"name": "r²SCAN+U (U = 1.7 eV on Mn)", "program": "dft", "known_error": "On oxides and halides with a U in our tests, it missed measured formation enthalpies by 0.03 eV per atom and volumes by 1% on average. Its competing phases and elements may have used any of our builds. Put on one zero, their energies agreed within 0.13 meV per atom in nine of ten, but about one magnetic run in fifty ended in another state."}, "notes": ["A learned potential took the relaxation's first steps, and DFT finished it. No distortion of lower symmetry was looked for, except any that an order of spins or orbitals brings, so the crystal may be unstable against one.", "The values with spin–orbit coupling rest on a further run, with no atom moved and the spins started along c. All the others leave it out.", "The hull is built from a list of measured and predicted phases of these elements, in the same method. Most of those were relaxed by a learned potential and then loosely by DFT, which in a few left the potential's cell as it was.", "The energies of the metals with a U, and of O₂, F₂ and Cl₂, each have a shift that is fitted to measured formation enthalpies.", "A label such as O1 counts that element's sites, in the structure's order.", "The formation energy is relative to Mn's fitted energy, bcc Ta and O₂'s fitted energy.", "In our tests on oxides of divalent Mn or Ni, the gap in r²SCAN with a U was mostly too narrow, by up to 1.8 eV.", "r²SCAN+U can choose the wrong magnetic order, or give one to a crystal that really has none."], "values": {"formation_energy_eV_per_atom": -3.002, "energy_above_hull_meV_per_atom": 0, "band_gap_eV": 3.2, "gap_is_direct": true, "least_direct_gap_eV": 3.2, "density_g_per_cm3": 8.0, "volume_Å3_per_atom": 11.83, "magnetic_order": "antiferromagnetic", "kind_of_order_is_decided_in_this_method": true, "net_moment_μB_per_formula_unit": 0.0, "formation_energy_with_spin_orbit_eV_per_atom": -2.998, "band_gap_with_spin_orbit_eV": 3.18, "dimensions_of_bonding": 3, "is_polar": false, "nearest_neighbours_Å": {"Ta–O": 1.81, "Mn–O": 2.15}, "neighbours": {"Mn": "6 O (2 at 2.15, 2 at 2.18 and 2 at 2.20 Å) [MnO₆ octahedron, angles 81 to 106°]", "Ta": "6 O (5 at 1.81 to 2.05 and 1 at 2.30 Å) [TaO₆ octahedron, uneven bonds, angles 75 to 104°]", "O1": "1 Ta at 1.81 Å and 2 Mn at 2.15 and 2.20 Å", "O2": "2 Ta at 1.93 and 2.04 Å and 1 Mn at 2.18 Å", "O3": "3 Ta (1 at 1.97, 1 at 2.05 and 1 at 2.30 Å, the nearest two 133° apart)"}, "shortest_distances_of_other_pairs_Å": {"Mn–Mn": 3.24, "Ta–Ta": 3.26, "Mn–Ta": 3.52}, "lowest_mixture_of_other_formulas": [{"formula": "Ta2O5", "space_group": "C2/c", "share_of_atoms": 0.518, "formation_energy_eV_per_atom": -3.196, "structure_is_by_analogy": true}, {"formula": "Mn3Ta2O8", "space_group": "C2/c", "share_of_atoms": 0.481, "formation_energy_eV_per_atom": -2.702, "structure_is_by_analogy": true}], "energy_above_that_mixture_meV_per_atom": -44}, "measured": ["Measured at an unlisted temperature: a = 14.422 Å, b = 5.751 Å and c = 5.082 Å (Weitzel, Zeitschrift für Kristallographie 144, 238, 1976; COD 8103683). The relaxed volume is 1.1% larger. In the measured cell, the relaxed fractional coordinates put every atom within 0.08 Å of its measured place.", "Measured: density 8.02 g/cm³ (columbite, X-ray density).", "Measured: volume 11.71 Å³/atom (diffraction)."], "structure": {"cell": {"a": 14.458, "b": 5.787, "c": 5.091}, "sites": [["Mn", "4c", 0, 0.1732, 0.25], ["Ta", "8d", 0.1624, 0.3234, 0.7354], ["O", "8d", 0.0821, 0.1172, 0.5956], ["O", "8d", 0.0996, 0.4014, 0.0589], ["O", "8d", 0.2442, 0.3716, 0.4101]], "relaxed_in": "r²SCAN+U (U = 1.7 eV on Mn)", "before_relaxation": {"source": "a measured one from the Crystallography Open Database", "space_group": "Pbcn", "cell": {"a": 14.422, "b": 5.751, "c": 5.082}, "sites": [["Mn", "4c", 0, 0.1735, 0.25], ["Ta", "8d", 0.1623, 0.3293, 0.7481], ["O", "8d", 0.0829, 0.1086, 0.6053], ["O", "8d", 0.0994, 0.4045, 0.0694], ["O", "8d", 0.2412, 0.3708, 0.4162]]}}, "notes_on_the_results": {"notes": ["Through its 6 O, Mn shares edges with 2 Mn, and corners with 8 Ta. Through its 6 O, Ta shares edges with 2 Ta, and corners with 4 Mn and 4 Ta (Ta–O–Ta 128 to 133°).", "The Mn₃Ta₂O₈ in the mixture lies 18 meV per atom below a measured form, which is in space group I4_1/a (COD 4343261).", "Another structure of this formula, one built by analogy with a form of CrTa₂O₆, in space group P4_2/mnm, lies 10 meV per atom above the crystal.", "The relaxed crystal is itself among the listed phases, one from the Materials Project, and the Materials Project or the COD lists a sample in its space group.", "Occupations of the d shells' natural orbitals, out of 1 for each spin, with U = 1.7 eV on Mn: Mn, majority 1.00 × 3, 0.98 × 2 and minority 0.09, 0.08, 0.03 × 2, 0.02.", "The band gap is direct, at a point near k = (0, 0, 0.4). The valence bands are as high at the zone-boundary point k = (0.5, 0, 0.5), to within 0.01 eV. Here k is in the reciprocal axes of the conventional cell."]}, "run_times": {"relaxation_and_ground_state": ["The learned potential PET-OMat, first guess at the structure, which DFT may not use (36 atoms): 9 s on 4 vCPUs (AMD EPYC).", "r²SCAN+U single point, 4 runs (36 atoms, 24 k-points, spin-polarised): from 22 s to 37 s (both of those: light settings) on 4 vCPUs (AMD EPYC), summing to 2.0 min.", "r²SCAN+U single point, 14 runs (spin-polarised): from 8 s (36 atoms, 24 k-points, light settings) to 48 s (36 atoms, 100 k-points) on 16 vCPUs (AMD EPYC), summing to 5.7 min.", "r²SCAN+U relaxation (36 atoms, 24 k-points, spin-polarised, 6 steps): 21 s on 16 vCPUs (AMD EPYC).", "r²SCAN+U single point with band energies, 4 runs (36 atoms, spin-polarised): from 26 s (18 k-points, bands at 14 k-points) to 82 s (100 k-points, bands at 48 k-points) on 16 vCPUs (AMD EPYC), summing to 3.9 min.", "r²SCAN+U+SOC single point with band energies (36 atoms, 18 k-points, bands at 14 k-points): 5.3 min on 16 vCPUs (AMD EPYC).", "Together these used 4.2 vCPU-hours."]}}